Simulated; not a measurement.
{"series": "CH4* → CH3* + H* on IrSi(011)", "what_changes": "the layer that covers the face", "about": "These values are gathered from the members' own records, and the series may have further members that aren't given here. A pair of members is compared in the methods that have both. The methods disagree on it if two put it in opposite orders, each by more than any stated margin, and it's otherwise too close to tell if one is within that margin. Signs are counted likewise. A percentage is null where the mean size is within the margin. Agreement between methods doesn't show that they're right.", "quantities": [{"quantity": "the top above the free molecule, in eV", "methods_and_checks": ["Plane-wave PAW DFT. rev-vdW-DF2 made the structures and vibrations, from starts that learned potentials proposed, and r²SCAN+rVV10, optB88-vdW and RPBE are single points on those structures. optB88-vdW is close kin to rev-vdW-DF2, so their agreement shows little. RPBE has no dispersion, so it binds large fragments too weakly, to the slab and to each other. A star marks what is adsorbed. Energies are electronic, with no zero-point energy unless they say so. PET-MAD ran with D3 dispersion. A covered cell keeps its whole layer, and no barrier to getting through that is counted. Against 15 barriers of small molecules on Ru, Rh, Ir and NiAl, derived from measurements (three are those of functionals that match molecular beams, one of them RPBE), the mean absolute error was 0.41 eV (46% of the mean size) in rev-vdW-DF2, 0.50 (55%) in r²SCAN+rVV10, 0.35 (39%) in optB88-vdW and 0.16 (18%) in RPBE. On average rev-vdW-DF2 put the 7 from the gas 0.56 eV (77%) too low, the 5 splittings on the surface 0.29 eV (31%) too low and the 3 recombinations 0.28 eV (22%) too high. In rev-vdW-DF2, 29 differences between them of over 0.2 eV (0.87 on average) were 58% off, and 86% had the right sign. So rev-vdW-DF2 missed our pass mark (0.2 eV and 25%, with differences under 50% off and 85% right in sign). RPBE met it. Trends between faces are barely tested. No measured case had a halogen, a precursor or a large ligand, or was on Mo or a silicide. That check is of clean faces. Among spectators only two values were checked, water's binding among O on Ru and CO's barrier to burning among O on Rh (with 0.44 of a layer, against the measured 0.5), and the mean absolute error was 0.18 eV (20% of the mean size) in rev-vdW-DF2, 0.33 (37%) in r²SCAN+rVV10, 0.18 (21%) in optB88-vdW and 0.27 (30%) in RPBE. These are too few for a pass."], "members": [{"member": "none", "rev-vdW-DF2": 0.91, "r²SCAN+rVV10": 0.76, "optB88-vdW": 1.03, "RPBE": 1.36}, {"member": "CH3*, 14 in the cell, or 8.9 a nm²", "note": "Its own record lists doubts. ", "rev-vdW-DF2": 1.77, "r²SCAN+rVV10": 1.74, "optB88-vdW": 1.84, "RPBE": 2.76}, {"member": "F*, 16 in the cell, or 10.2 a nm²", "note": "Its own record lists doubts. ", "rev-vdW-DF2": 0.96, "r²SCAN+rVV10": 0.86, "optB88-vdW": 1.04, "RPBE": 1.68}], "agreement": {"margin": 0.05, "all methods but RPBE": {"on_each_member's_sign": {"agree": 3, "disagree": 0}, "on_each_pair's_order": {"agree": 2, "disagree": 0, "too_close_to_tell": 1}}, "all methods": {"on_each_member's_sign": {"agree": 3, "disagree": 0}, "on_each_pair's_order": {"agree": 2, "disagree": 0, "too_close_to_tell": 1}}, "r²SCAN+rVV10 against rev-vdW-DF2": {"on_each_member's_sign": {"agree": 3, "disagree": 0}, "on_each_pair's_order": {"agree": 2, "disagree": 0, "too_close_to_tell": 1}, "mean_difference": -0.0933, "mean_absolute_difference_as_percent_of_the_mean_size": 7.7, "mean_absolute_difference_in_changes_between_members_as_percent_of_their_mean_size": 14.0}, "optB88-vdW against rev-vdW-DF2": {"on_each_member's_sign": {"agree": 3, "disagree": 0}, "on_each_pair's_order": {"agree": 2, "disagree": 0, "too_close_to_tell": 1}, "mean_difference": 0.09, "mean_absolute_difference_as_percent_of_the_mean_size": 7.4, "mean_absolute_difference_in_changes_between_members_as_percent_of_their_mean_size": 5.8}, "RPBE against rev-vdW-DF2": {"on_each_member's_sign": {"agree": 3, "disagree": 0}, "on_each_pair's_order": {"agree": 2, "disagree": 0, "too_close_to_tell": 1}, "mean_difference": 0.72, "mean_absolute_difference_as_percent_of_the_mean_size": 59.3, "mean_absolute_difference_in_changes_between_members_as_percent_of_their_mean_size": 62.8}}}]}